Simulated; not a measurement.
{"what": "The least recoil energy that knocks V off a surface, as in sputtering and in the ion step of plasma atomic layer etching", "surface": "bare VN(100)", "kick": "It's given to the V atom, along the outward normal.", "series": "Other records change the material, its ending, the modifier, its coverage, the kicked atoms or the angle.", "method": "Born–Oppenheimer molecular dynamics in plane-wave PAW DFT, with r²SCAN in VASP, a cutoff of 400 eV and no dipole correction. It has a shifted 2×2 mesh, Gaussian smearing of 0.2 eV, whose free energy it follows, and the PAW files N and V_pv.", "search": "The kicked atoms are given one common velocity, and the rest start still, at 0 K. Velocity Verlet moves them on VASP's forces, with no thermostat and a time step that keeps each move under about 0.1 Å. As bonds stretch, the electrons are solved again from spin-polarised starts, and a lower state is taken. A trial near the threshold then goes back to about where that state became the lower. The energy that it still gains is added to the outward motion of the kicked atoms and their ligands. A trial ends once the leading atom has turned back, or has come clear, with whatever it carries, by 2.5 Å more than the covalent radii's sum and at least 4 Å, or by 0.8 Å less once it's over the whole slab and pulled by under 0.2 eV/Å. One that does neither in 1.6 ps or 700 steps, or that nears the slab's next image, counts as not leaving. One that is clear counts as leaving if it has energy to spare. That is its kinetic energy along the normal, less the binding that remains and the numerical drift of the total energy, of which a hot molecule, or one with atoms that weren't kicked, is charged only its rise's share. The binding comes from the slab and the fragment calculated apart, each neutral and as it stands. Kicks are tried until one that takes it off and one that doesn't lie within 6%. That assumes that a stronger kick never does less, which can fail where the atom runs into others or can take them with it. Where that seemed likely, a weaker kick was tried too.", "limits": "This is one site and one direction, and counts only the first flight. What leaves is taken to be neutral, and the electrons stay in their lowest state that was found. Their total spin is free to change, which a real flight may be too quick for, and would then cost more. There are no vibrations, which would spread the threshold, and no spin–orbit coupling, which would lower it for a heavy open-shell atom. It isn't the ion energy at which sputtering begins, since an ion passes on only part of its energy, and that has to be turned outwards.", "check_against_measurements": "Three thresholds in r²SCAN were checked against electron-beam damage. A threshold's largest part is the energy to free an atom, which was checked by 24 elements' cohesive energies, without zero-point or spin–orbit terms. In r²SCAN those are a mean of 0.36 eV (6%) off, and the differences between elements 0.51 eV (25%), of which 94% have the right sign. The three thresholds meet the marks that were set beforehand, and those differences miss theirs, of 20%. Neither check has a surface of this sort, so it's unchecked.", "slab": "V₃₂N₃₂, over 67 Å². The slab was cut from the bulk crystal, with 4 atomic layers. The lowest 2 are held at the bulk's places. Its lattice is r²SCAN+rVV10's, from our DFT code. Its free atoms were relaxed in r²SCAN in VASP, to a largest force of 0.03 eV/Å.", "threshold_in_r²SCAN": {"eV": 8.06, "between_eV": [7.701, 8.125], "found": "where the spare energy vanishes, by interpolation", "the_V_leaves_just_above_it_as": "V", "ratio_to_the_frozen_removal_energy": 1.0}, "doubts": ["Some of these results are doubtful; see the notes after them."], "the_kicked_atoms": {"about": "In r²SCAN, before the kick. Bonds are judged by distance, up to 1.25 times the covalent radii's sum, but none is counted between a compound's cations, and only one for an H on a non-metal. Bader's charges scatter by about 0.1 e between like atoms.", "kicked_mass_Da": 50.9, "depth_of_the_V_under_the_highest_atom_Å": 0.33, "bonds_to_the_rest_Å": {"V–N": [1.94, 2.02, 2.02, 2.08, 2.1]}, "Bader_charges_e": {"the_kicked_V": 1.62, "mean_of_the_atoms_that_hold_it": {"N": -1.59}}, "the_slab's_moment_μB": 4.13}, "frozen_removal_energy": {"about": "The energy to take the kicked atoms far away with every atom frozen, theirs and the slab's, as single points on the r²SCAN structure. The slab and the free atoms are each neutral, and each the lowest that a few starting spins led to. The other methods start from r²SCAN's electronic states, and only rVV10 has long-range dispersion. Nothing relaxes, so it's more than a desorption energy.", "eV": {"r²SCAN": 8.02, "r²SCAN+rVV10": 8.34, "PBEsol": 9.32, "RPBE": 7.34}, "the_methods": "agree that it costs energy", "spread_eV": 1.98, "spread_%_of_r²SCAN's": 24.7, "moments_in_r²SCAN_μB": {"free V": 5, "the slab that is left": 3.88}, "note": "That is r²SCAN's lowest state of the free atom, but the real one's has 3 unpaired electrons, by ASE's table. The slab that is left has 2.4 μB in PBEsol and 3.7 μB in RPBE."}, "trials_in_r²SCAN": [{"kick_eV": 7.701, "outcome": "V comes clear, but would fall back", "after_fs": 233, "steps_calculated": 90, "highest_rise_Å": 4.17, "kinetic_energy_along_the_normal_eV": 0.03, "binding_that_remains_eV": 0.25, "spare_eV": -0.32, "drift_of_the_total_energy_%_of_the_kick": 1.2}, {"kick_eV": 8.125, "outcome": "V leaves", "after_fs": 175, "steps_calculated": 70, "highest_rise_Å": 4.44, "kinetic_energy_along_the_normal_eV": 0.4, "binding_that_remains_eV": 0.23, "spare_eV": 0.06, "drift_of_the_total_energy_%_of_the_kick": 1.3}, {"kick_eV": 11.53, "outcome": "V leaves", "after_fs": 89, "steps_calculated": 48, "highest_rise_Å": 4.29, "kinetic_energy_along_the_normal_eV": 3.92, "binding_that_remains_eV": 0.25, "spare_eV": 3.6, "drift_of_the_total_energy_%_of_the_kick": 0.6}], "the_slowest_flight_that_left": {"about": "In r²SCAN, after the kick of 8.125 eV. The rise, the kinetic energy and the pull are along the normal, for the centre of mass of the kicked atoms with any ligands that hung on them, less any that have broken away. Their moment is that within the PAW spheres, which hold only part of it.", "columns": ["fs", "rise_Å", "kinetic_energy_eV", "the_cell's_potential_energy_eV", "pull_back_eV_per_Å", "moment_μB"], "rows": [[9.58, 0.52, 7.35, 0.78, 1.56, 1.82], [20.09, 1.06, 6.38, 1.75, 1.98, 2.45], [29.65, 1.5, 4.98, 2.93, 3.73, 2.68], [43.39, 2.03, 3.0, 4.74, 3.32, 2.94], [60.09, 2.52, 1.74, 5.77, 1.79, 3.18], [82.55, 3.03, 1.09, 6.59, 0.84, 3.36], [110.62, 3.54, 0.71, 7.08, 0.58, 3.39], [141.49, 4.0, 0.51, 7.23, 0.42, 3.44]], "hardest_pull_eV_per_Å": 3.91, "at_a_rise_of_Å": 1.68, "as_V_comes_clear": {"angle_from_the_normal_deg": 7, "kinetic_energy_of_its_sideways_motion_eV": 0.01, "kinetic_energy_of_the_slab_eV": 0.57, "largest_move_of_an_atom_of_the_slab_Å": 0.24}}, "least_energy_of_a_particle_that_could_give_the_kick": {"about": "By the kinematics of one elastic head-on collision, from the r²SCAN threshold. They hold only for one direct hit from behind the atom, as by an electron that has crossed a thin foil, and aren't thresholds for a plasma's ions.", "an_ion_eV": {"He": 29.8, "Ne": 9.91, "Ar": 8.18, "Kr": 8.57, "Xe": 10.0}, "an_electron_keV": 162.0}, "tests_of_the_method": {"The frozen removal energy in r²SCAN on a shifted 4×4 mesh": {"eV": 7.95, "difference_eV": -0.07, "difference_%": -0.9}}, "structure": {"about": "In Å, with atoms counted from 0.", "cell": [[8.183, 0.0, 0.0], [0.0, 8.183, 0.0], [0.0, 0.0, 20.1]], "symbols": ["V", "V", "V", "V", "V", "V", "V", "V", "N", "N", "N", "N", "N", "N", "N", "N", "V", "V", "V", "V", "V", "V", "V", "V", "N", "N", "N", "N", "N", "N", "N", "N", "V", "V", "V", "V", "V", "V", "V", "V", "N", "N", "N", "N", "N", "N", "N", "N", "V", "V", "V", "V", "V", "V", "V", "V", "N", "N", "N", "N", "N", "N", "N", "N"], "positions": [[2.046, 4.091, 2.0], [4.091, 6.137, 2.0], [2.046, 0.0, 2.0], [4.091, 2.046, 2.0], [6.137, 4.091, 2.0], [0.0, 6.137, 2.0], [6.137, 0.0, 2.0], [0.0, 2.046, 2.0], [4.091, 4.091, 2.0], [6.137, 6.137, 2.0], [4.091, 0.0, 2.0], [6.137, 2.046, 2.0], [0.0, 4.091, 2.0], [2.046, 6.137, 2.0], [0.0, 0.0, 2.0], [2.046, 2.046, 2.0], [4.091, 4.091, 4.046], [6.137, 6.137, 4.046], [4.091, 0.0, 4.046], [6.137, 2.046, 4.046], [0.0, 4.091, 4.046], [2.046, 6.137, 4.046], [0.0, 0.0, 4.046], [2.046, 2.046, 4.046], [6.137, 4.091, 4.046], [0.0, 6.137, 4.046], [6.137, 0.0, 4.046], [0.0, 2.046, 4.046], [2.046, 4.091, 4.046], [4.091, 6.137, 4.046], [2.046, 0.0, 4.046], [4.091, 2.046, 4.046], [6.127, 4.109, 6.306], [0.004, 6.121, 6.174], [6.135, 0.022, 6.169], [0.018, 2.017, 6.339], [2.071, 4.11, 6.301], [4.078, 6.115, 6.219], [2.057, -0.032, 6.174], [4.112, 2.025, 6.171], [0.006, 4.067, 6.185], [2.044, 6.121, 6.185], [0.006, -0.014, 6.206], [2.055, 2.034, 6.223], [4.101, 4.075, 6.193], [6.13, 6.153, 6.214], [4.094, -0.022, 6.186], [6.166, 2.067, 6.191], [-0.055, 4.057, 8.126], [2.054, 6.126, 8.167], [-0.015, 0.078, 8.132], [1.982, 2.067, 8.197], [4.115, 4.097, 8.132], [6.129, 6.055, 8.144], [4.08, -0.012, 8.18], [6.187, 2.105, 8.122], [2.031, 4.103, 8.369], [4.117, 6.113, 8.368], [2.013, -0.003, 8.357], [4.097, 2.065, 8.321], [6.134, 4.075, 8.434], [-0.037, 6.126, 8.312], [6.158, 0.011, 8.32], [-0.013, 2.07, 8.457]], "held_atoms": [0, 1, 2, 3, 4, 5, 6, 7, 8, 9, 10, 11, 12, 13, 14, 15, 16, 17, 18, 19, 20, 21, 22, 23, 24, 25, 26, 27, 28, 29, 30, 31], "kicked_atoms": [48], "direction_of_the_kick": [0, 0, 1], "moves_of_over_0.2_Å_by_the_end_of_the_trial_at_8.125_eV": {"V 33": [-0.01, -0.08, 0.22], "V 48": [0.03, -0.15, 4.44]}}, "notes_on_the_results": {"doubts": ["r²SCAN gives this metal's slab magnetic moments, which the real one probably lacks."]}, "run_times": ["r²SCAN relaxation in VASP (64 atoms): 3,298 s on 32 vCPUs (Intel Xeon).", "single point in VASP (r²SCAN), 7 runs (63 to 64 atoms): 484 to 5,271 s each on 32 vCPUs (AMD EPYC, Intel Xeon).", "single points of a free atom or molecule in VASP, in several spin states (r²SCAN) (1 atoms): 1,327 s on 16 vCPUs (Intel Xeon).", "a leg of a r²SCAN trajectory in VASP, 12 runs (64 atoms): 1,925 to 5,889 s each on 32 vCPUs (AMD EPYC, Intel Xeon).", "single points in VASP (r²SCAN, r²SCAN+rVV10, PBEsol, RPBE), 2 runs (63 to 64 atoms): 852 to 1,119 s each on 32 vCPUs (AMD EPYC).", "single points of a free atom or molecule in VASP, in several spin states (r²SCAN, r²SCAN+rVV10, PBEsol, RPBE) (1 atoms): 939 s on 16 vCPUs (Intel Xeon).", "r²SCAN single point in VASP, with Bader's charges by critic2 (64 atoms): 1,191 s on 32 vCPUs (AMD EPYC)."]}